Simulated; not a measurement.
{"formula": "Rb2AuInBr6", "space_group": "P1", "property": "orbital make-up of the electronic states", "method": {"name": "r²SCAN+rVV10, with Löwdin's projections of the states", "program": "our DFT code", "known_error": "In our tests on 61 crystals, our DFT code and VASP agreed within 0.05 eV on a centre and 1 point on a share nine times in ten, but another choice of orbitals often changes a share by 10 to 60% of itself, and typically moves a centre by 0.1 eV, or by 0.3 for an early metal's d and 0.7 for a metal's p."}, "notes": ["Our DFT code projects the states on free atoms' orbitals, made orthogonal by Löwdin's method, and our own script averages over energy, so counts and shares are approximate.", "A shell's centre is the mean energy of the middle 80% of its filled states, over all its element's atoms, and its marks are the means around their 10% and 90% points. Its count includes its share of the bonds, so a formally empty shell has one too.", "Energies are from the valence-band top, and states are counted down to −12 eV, or −17 for Rb 4p, In 5s, In 5p and Br 4p. A shell may have gaps between its marks, so its centre is a mean and needn't be a level. Weight in a distant band can pull a mark far out, and the centre too.", "The shares of the highest filled and the lowest empty state are means over any states that are degenerate with them. Those within 0.3 eV can differ, since a flatter band nearby can outweigh that state.", "The rest of the states lies in shells that aren't named, such as most elements' outer s, or in no orbital, as between the atoms. Most metals' empty p shells aren't projected on, so their neighbours' counts and shares take in part of that weight.", "These states are calculated without spin–orbit coupling, which would split Au 5d, Br 4p, In 5p and Rb 4p.", "The remaining notes are on the crystal's structure and ground state.", "In our tests on compounds of Rh, Ir, Pd, Pt or Au with oxygen or a halogen, the gap in r²SCAN+rVV10 was typically 30 to 50% narrower than HSE06's, which may itself be too wide."], "caution": "The crystal's structure or ground state is in some doubt; see the notes after the results.", "values": {"filled_shells": {"Rb 4p": {"electrons_per_atom": 6.0, "centre_eV": -9.51, "lower_mark_eV": -9.6, "upper_mark_eV": -9.5}, "Au 5d": {"electrons_per_atom": 9.7, "centre_eV": -1.99, "lower_mark_eV": -3.7, "upper_mark_eV": -0.5}, "In 5s": {"electrons_per_atom": 0.9, "centre_eV": -5.7, "lower_mark_eV": -13.5, "upper_mark_eV": -3.9}, "In 5p": {"electrons_per_atom": 1.5, "centre_eV": null, "lower_mark_eV": null, "upper_mark_eV": -1.6}, "Br 4p": {"electrons_per_atom": 5.5, "centre_eV": -1.54, "lower_mark_eV": -3.7, "upper_mark_eV": -0.4}}, "shares_within_0.3_eV_of_the_valence_band_top_percent": {"Br 4p": 73, "Au 5d": 21, "the rest": 7}, "shares_within_0.3_eV_of_the_conduction_band_bottom_percent": {"In 5s": 35, "Br 4p": 34, "Au 5d": 3, "In 5p": 3, "the rest": 24}, "shares_of_the_highest_filled_state_percent": {"Br 4p": 68, "Au 5d": 23, "the rest": 9}, "shares_of_the_lowest_empty_state_percent": {"In 5s": 34, "Br 4p": 33, "Au 5d": 4, "In 5p": 3, "the rest": 26}}, "structure": {"cell": {"a": 7.605, "b": 7.666, "c": 7.789, "alpha": 61.67, "beta": 63.19, "gamma": 59.08}, "sites": [["Rb", "1a", 0, 0, 0], ["Rb", "1a", 0.5475, 0.4854, 0.4721], ["Au", "1a", 0.2783, 0.0228, 0.2338], ["In", "1a", 0.7766, 0.706, 0.7439], ["Br", "1a", 0.0665, 0.4461, 0.539], ["Br", "1a", 0.0329, 0.9663, 0.5659], ["Br", "1a", 0.4904, 0.5385, 0.9619], ["Br", "1a", 0.5261, 0.0639, 0.9019], ["Br", "1a", 0.5976, 0.9772, 0.4463], ["Br", "1a", 0.9594, 0.5242, 0.0365]], "relaxed_in": "r²SCAN+rVV10", "starting_structure": "a calculated one from the Alexandria database"}, "ground_state": {"method": "r²SCAN+rVV10", "program": "our DFT code", "energy_above_hull_meV_per_atom": 52, "magnetic_order": "none"}, "notes_on_the_results": {"notes": ["Part of In 5p lies far down, among the s bands, which pull its lower mark down to −14.2 eV, and can pull its centre too, which comes out at −6.26 eV, so neither is given as a value.", "The highest energy at which Rb 4p holds most of the states is −9.44 eV, and the next band begins 3.65 eV above that.", "The remaining notes are on the crystal's structure and ground state.", "The crystal's relaxation moved far from the starting structure."]}, "run_times": {"this_property": ["Our DFT code, r²SCAN+rVV10 single point with density of states (10 atoms, 80 k-points, 810-point k-mesh for the density of states): 2.3 min on 16 vCPUs (Intel Xeon)."]}}